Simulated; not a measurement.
{"film": "amorphous Ga–Zn oxide (Ga:Zn = 2:1)", "defect": "one added F", "series": "Added F atoms in amorphous Ga–Zn oxide (Ga:Zn = 2:1), from site to site", "method": "Plane-wave PAW DFT in our DFT code, at the one k-point (¼, ¼, ¼) and at the film's own fixed lattice. r²SCAN found the structures, with the middle of a smooth cutoff at 330 eV in the searches and then at 540 eV. HSE06, DD-PBE0 and HISS are single points at those structures, at 510 eV. DD-PBE0 has 1/ε∞ = 0.313 of exact exchange, by the film's calculated ε∞, and HISS is a double range-separated hybrid. An even number of electrons was relaxed without spin, and then tested for a lower magnetic state in r²SCAN, but not in the hybrids. \"HSE06, relaxed\" is no single point, but has each structure converged again in HSE06. At each charge DFT relaxed starting structures about the site. Where a first round of those gave a form of the wanted sort, with an even number of electrons, a learned potential proposed more. The lowest form of that sort was taken, which needn't be the lowest in the cell. Where hops were searched, it then settled, step by step, into any lower minimum that it reaches with its charge kept, either over less than 0.2 eV or, if that minimum is no hop away, by a way no higher than its lowest hop. The film wasn't annealed about it. Only the ion F⁻ was searched, between the film's atoms or in the place of an O that it pushes out. The first starts lay within about 3.5 Å of the chosen O, and were followed wherever they relaxed to. A formation energy has the Fermi level at the same method's conduction edge, counts F from ½F₂ at rest, and has Kumagai and Oba's correction for a charge's images. The edges are from a 2×2×2 mesh through Γ. Electrons that spread over more than a quarter of the atoms are the band's, and give no value. Atoms' charges and spins, lengths and harmonic wavenumbers are r²SCAN's, the last with all but the defect's own atoms held. A free energy adds the ideal gases, those atoms' modes and an O₂'s spin states, less the chosen O's three modes for each O of the film that those atoms include or replace, and no other change in the film's vibrations or edges. To see whether the glass itself had relaxed, each of r²SCAN's forms was undone and relaxed, which can miss a gain. A form one hop away wasn't, and may include one. It's the end of a hop that was recorded, and others may end lower. In, Ga and Zn count as bonded to O, F or N within 2.65, 2.35 and 2.5 Å, and to Cl within 0.35 more. Two anions are bonded within 2.1 Å, or 2.3 with Cl. A metal's count of O leaves out an added O₂. Its bond to O is broken or made if it passes that length by 0.15 Å on both sides. Coordinates are in Å from the middle of the defect's anions, or from the O that has most of a lone hole, as are a form's distances to the chosen site and to other forms. The film's change leaves out any atom that is added or taken out, with its bonds.", "film's_making": "The film is modelled by 8 cubic, periodic and stoichiometric cells of 168 atoms, with no surface and no hydrogen of their own. A learned potential cooled each from a melt, at 10 K/ps from 1,900 to 700 K, at no pressure. r²SCAN relaxed the cells to zero pressure, though a cube keeps a shear stress of about 1 GPa, and aged them: it put a vacancy (neutral, and +2) or a proton at each O, or a hydride beside each metal atom, relaxed, undid that and relaxed again, and kept any form that was over 0.04 eV lower with no O–O or metal–metal bond. A wider search can still find lower ones. A sputtered or ALD film isn't made so, and its structure may differ.", "known_errors": "At 30 sites of ten such defects in three compositions, r²SCAN's search was repeated with up to twice the starts and other random shakes. Of their 55 forms, 51 kept their energy within 0.05 eV. The other four differed by 0.3 to 0.5 eV (20 to 35% of r²SCAN's mean gap), two each way, so a search can miss a lower form. In cells four times as large, relaxed again in r²SCAN at the lower cutoff and with no new search, 55 formation energies moved by 0.13 eV, and 39 levels by 0.12 (root mean squares; both about 9% of that gap). Those of charged added O, of two holes and of two trapped electrons moved by up to 0.5. At the same structures, 16 r²SCAN levels differed in VASP by 0.04 eV, and 47 formation energies by 0.08 (root mean squares; 3 and 6% of that gap).", "lab_check": "No energy or level of this defect in an amorphous film was compared with a measurement, so those and their trends with composition are unchecked. In crystals, the enthalpies of making ZnF₂ and GaF₃ from their metals' oxides and F₂, with O₂ given off, were compared with measured ones, at 298 K and with r²SCAN's harmonic modes. HSE06's were 2.5% off (0.05 eV for each F; a root mean square), within our bar of 0.2 eV, r²SCAN's and DD-PBE0's 3%, and HISS's 6%. HSE06's gap of amorphous InGaZnO₄ is 21% under measured ones, and DD-PBE0's and HISS's are 8 to 9% over.", "cell": {"atoms": "Ga48 Zn24 O96", "side_Å": 12.8, "film's_density_g/cm³": 5.08}, "site": "cell 4, site 104, an O that was chosen at random, apart from its cell's others", "cell's_gap_eV": {"r²SCAN": 1.93, "HSE06": 3.16, "DD-PBE0": 4.5, "HISS": 4.12, "HSE06, relaxed": 3.23}, "calculated_static_permittivity_in_the_correction": 10.4, "charges": [{"charge": "−1", "starting_structures": "45", "it_is": "a fluoride ion", "its_anions": [{"atom": "F", "its_metals_(and_how_many_O_each_has)": "Ga at 1.84 Å (3 O)", "Bader_charge_e": -0.8}], "from_the_chosen_site_Å": 2.66, "film's_change": {"furthest_move": "Ga by 1.12 Å", "move_over_0.5_Å": "1 Ga and 1 O", "bonds_broken": "1 Ga–O", "bonds_made": "1 Zn–O"}, "atoms_within_3.5_Å_xyz": "F 0.00 0.00 0.00; Ga 1.02 -0.69 -1.37; Ga -0.73 -0.23 2.32; O 1.10 0.01 2.49; O 0.73 -2.44 -1.05; O -2.43 0.88 -0.96; O -1.33 -1.87 1.60; O 2.62 0.14 -1.01; Zn 1.47 1.77 1.71; O 1.16 2.62 -0.10; Zn 0.23 -2.85 0.74; O 0.27 -0.05 -2.96; O -1.58 1.35 2.13; Ga -2.49 1.78 0.60; Zn -1.43 1.17 -2.61; Ga 2.48 1.95 -1.17", "its_own_atoms'_wavenumbers_cm⁻¹": [464, 207, 195], "formation_energy_eV": {"r²SCAN": -3.18, "HSE06": -3.23, "DD-PBE0": -3.85, "HISS": -3.82, "HSE06, relaxed": -3.25}, "of_which_the_images'_correction_in_r²SCAN_eV": 0.12, "to_add_for_a_free_energy_eV": {"against": "1 bar of F₂", "100 °C": 0.32}}], "note_on_the_runs": "A run of rough relaxations has up to four, with the time of all and the steps of the longest.", "run_times": ["rough r²SCAN relaxations of a search, in our DFT code, 13 runs (168 to 169 atoms): 207 to 1,742 s each on 4 vCPUs (AMD EPYC, Intel Xeon).", "relaxations with a learned potential, and not DFT (169 atoms): 7 s on one shared H100.", "r²SCAN relaxation and single point, in our DFT code (169 atoms): 359 s on 8 vCPUs (Intel Xeon).", "single points in HSE06, DD-PBE0, HISS, with the search for lower states, in our DFT code (169 atoms): 38 s on one H100.", "HSE06 relaxation and single point, in our DFT code (169 atoms): 25 s on one H100.", "r²SCAN force constants by finite differences, in our DFT code, 2 runs (168 to 169 atoms): 155 to 446 s each on 8 vCPUs (AMD EPYC, Intel Xeon).", "the molecule F₂ in each method, with its modes, in our DFT code (2 atoms): 292 s on 8 vCPUs (AMD EPYC).", "rough r²SCAN relaxations of a search, in our DFT code (168 atoms): 7 s on one H200.", "r²SCAN relaxation and single point, in our DFT code (168 atoms): 10 s on one H200.", "single points in HSE06, DD-PBE0, HISS, with the search for lower states, in our DFT code (168 atoms): 38 s on one H200.", "HSE06 relaxation and single point, in our DFT code (168 atoms): 18 s on one H200.", "single points in r²SCAN, HSE06, DD-PBE0, HISS, with the search for lower states, in our DFT code (168 atoms): 110 s on one H200.", "single points in HSE06, with the search for lower states, in our DFT code (168 atoms): 33 s on one H200."]}